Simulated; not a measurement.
{"capacitor": "A film of polar (Pca2₁) ZrO₂ (111), 6 cation planes thick, at the polar bulk's lattice, between Al(111) electrodes", "model": "It's a periodic stack at 0 K, which starts as one domain with abrupt, coherent interfaces, though the search may move their outermost anions. One slab of the electrode joins the film's top to the next image's bottom, which shorts the capacitor. The cell's area is 45.7 Å², each plane has 4 of the film's cations, and the electrodes are strained onto it. Unless a change is named, the film starts stoichiometric, with each face ending in a whole plane of O, one for each outermost cation. Its polar axis is at about 55° to its normal. Polarisation is counted from the cubic fluorite's, with every O kept between its two planes of cations.", "method": "Plane-wave PAW DFT in VASP 6.6.1 at 520 eV, with 4 irreducible k-points, Gaussian smearing of 0.15 eV and no spin. For each face the learned potential PET-MAD proposed structures, from a basin-hopping search of the registry and the outermost atoms' places, at one orientation of the electrode. Where it found several low ones, they were ranked by three DFT steps each, in a film of 4 cation planes whose middle was held as in the bulk. The whole stack's atoms and its third cell vector were then relaxed in r²SCAN+rVV10, with PET-MAD proposing the steps. Every other method is a single point on that structure. A barrier is the distance from the Fermi level to the film's band edge, extrapolated to its outermost cations along the straight line of the electrostatic potential at its middle's atoms, whose slope is the field. In a polar (001) fluorite that line is fitted with a tail from each face, which falls to 31% a plane, so its field is the one that the middle would have without the faces' distortions. r²SCAN+rVV10's edges are those of a crystal that repeats the film's middle, on a Γ-centred mesh and without spin–orbit coupling. Each other method's edges are those, moved by its difference from r²SCAN+rVV10 in the bulk. r²SCAN+rVV10, PBEsol, LDA and RPBE, whose gaps are too small, are each self-consistent in the whole stack, as is TASK, whose gap is wider. The values with HSE06's edges keep r²SCAN+rVV10's potential and Fermi level in the stack. The polarisation is the Berry phase of the crystal that repeats the middle, and the displacement field adds the electrons' response to the film's field, by PBEsol's optical permittivity. A layer's offset is null where it lacks a fifth or more of the bulk's anions. A contact is a pair within 1.2 times the sum of its covalent radii, and isn't a bond where anions lie between two metals.", "known_errors": "These ideal interfaces miss our marks against measured ones, which are rough, oxidised and full of defects. Our 52 barriers with HSE06's edges are a mean of 0.6 eV (28%) off, counting three that we couldn't calculate as wholly wrong, and their changes between electrodes 0.47 eV (94%), with 71% of signs right. In GaN the Fermi level always came out too near the valence band, by up to 1.2 eV. In our own tests, HSE06 in the whole stack differed from its edges alone by a mean of 0.15 eV, and by up to 0.7 (25%). An electrode twice as thick moved two stacks' barriers by up to 0.07 eV (3%), and Quantum ESPRESSO matched VASP's PBEsol barriers to a mean of 0.01 eV (under 1%). The barriers' changes on switching also miss our mark. Eight are a mean of 0.7 eV (130%) from measured ones, which is worse than guessing no change. SrRuO₃'s screening length on BaTiO₃ is 2.1 and 3.4 times two measured ones. An electrode twice as thick moved two stacks' changes by 0.05 eV (14 and 10%). Faces of nearly the same energy can have very different barriers, and the search can miss a lower one. Between HfO₂, Hf₀.₅Zr₀.₅O₂ and ZrO₂ on one electrode, beyond the usual shift between those films, 30% of the barriers differed by over 0.25 eV (14% of their mean), and the worst by 2.5 eV, which can reverse the change on switching. So such a difference may come from the face that was found, and not from the film or electrode.", "numerical_checks": "The relaxation took 4 DFT points, and left a largest force of 0.027 eV/Å. A single point with spin ended with no moment over 0.05 µB. A finer k-mesh moves PBEsol's barriers by up to 0.023 eV (0.6% of its gap), and the voltage across the film from 0.109 to 0.107 V (by 2%).", "the_film's_bulk": {"lattice": "stress-free", "atoms_in_its_cell": 12, "that_cell's_r²SCAN+rVV10_edges_A": [5.269, 5.059, 5.081], "angles_deg": [90.0, 90.0, 90.0], "gaps_eV": {"r²SCAN+rVV10": 4.39, "PBEsol": 3.83, "LDA": 3.79, "RPBE": 3.93, "TASK": 5.1, "HSE06": 5.53}, "the_polar_phase's_r²SCAN+rVV10_polarisation_across_the_film_uC_per_cm2": 31.7, "its_PBEsol_optical_permittivity": 5.53}, "the_electrodes": {"crystal": "fcc Al", "face": "Al(111)", "r²SCAN+rVV10_bulk_a_b_c_A": [3.984, 3.984, 3.984], "principal_strains_to_fit_the_film_percent": [-1.2, -3.8], "atomic_planes": 5, "atoms_in_its_first_plane": {"Al": 7}}, "on_switching": {"about": "The downward state is the upward one inverted. Each polarity has its own lowest interfaces, so these include any change in their bonding or registry, which a real electrode may not follow. The effective screening length is ε₀ times the barrier's change over the displacement field's, and is negative where that bonding outweighs the imperfect screening.", "either_electrode": {"electron_barrier_with_the_polarisation_pointing_away_less_towards_it_eV": {"r²SCAN+rVV10": -0.11, "PBEsol": -0.11, "LDA": -0.12, "RPBE": -0.11, "TASK": -0.16, "the_methods_agree_in_sign": "yes", "PBEsol_on_a_finer_k-mesh": -0.11}, "r²SCAN+rVV10_effective_screening_length_A": -0.015}}, "polarised_upwards": {"outcome": "It stays polar, with 107% of the bulk's polarisation across its middle.", "between_the_outermost_cation_planes_A": 14.79, "barriers_at_the_bottom_and_top_eV": {"HSE06's edges on r²SCAN+rVV10's line-up": {"for_electrons": [1.29, 1.4], "for_holes": [4.25, 4.14]}, "r²SCAN+rVV10": {"for_electrons": [0.88, 0.99], "for_holes": [3.53, 3.41]}, "PBEsol": {"for_electrons": [0.68, 0.79], "for_holes": [3.16, 3.05]}, "LDA": {"for_electrons": [0.62, 0.74], "for_holes": [3.18, 3.06]}, "RPBE": {"for_electrons": [0.74, 0.85], "for_holes": [3.2, 3.09]}, "TASK": {"for_electrons": [1.12, 1.27], "for_holes": [4.0, 3.84]}, "PBEsol_on_a_finer_k-mesh": {"for_electrons": [0.7, 0.81], "for_holes": [3.14, 3.03]}}, "upward_field_in_the_film_MV_per_cm": {"r²SCAN+rVV10": 0.8, "PBEsol": 0.7, "LDA": 0.8, "RPBE": 0.7, "TASK": 1.1}, "r²SCAN+rVV10_in_the_middle": {"upward_polarisation_of_its_structure_at_no_field_uC_per_cm2": 33.8, "upward_displacement_field_uC_per_cm2": 34.2, "strain_across_the_film_percent": -0.1}, "r²SCAN+rVV10_cation_planes_from_the_bottom": {"height_A": [0.0, 2.95, 5.92, 8.88, 11.84, 14.79], "cations'_offset_above_their_layer's_anions_A": [0.16, 0.18, 0.18, 0.18, 0.18, 0.19], "that_offset_in_the_bulk_A": [0.17, 0.17, 0.17, 0.17, 0.17, 0.17], "states_at_the_Fermi_level_per_eV_and_cation": [0.054, 0.0038, 0.00032, 0.00041, 0.0068, 0.12], "nearest_phase_of_each_layer": ["polar upwards", "polar upwards", "polar upwards", "polar upwards", "polar upwards", "polar upwards, but distorted"], "cations'_mean_Bader_charge_e": [2.61, 2.68, 2.68, 2.68, 2.68, 2.47]}, "r²SCAN+rVV10_interfaces": {"bottom": {"outermost_cations_to_the_electrode's_first_plane_A": 3.13, "that_plane's_buckling_A": 0.67, "outermost_non-metals'_heights_beyond_those_cations_A": {"O": [0.51, 0.88, 1.0, 1.17]}, "contacts_from_the_film_to_the_electrode": [{"pair": "O–Al", "per_nm2": 6.6, "shortest_and_mean_A": [1.8, 1.85]}, {"pair": "Zr–Al", "per_nm2": 19.7, "shortest_and_mean_A": [3.33, 3.41]}], "Bader_charge_of_the_electrode's_nearer_half_e_per_nm2": 2.93, "outermost_non-metals'_mean_Bader_charges_e": {"O": -1.45}, "search": "PET-MAD relaxed 192 structures, and DFT tried 4. In J/m² over the chosen one they had 0.00, 0.06, 0.10, 0.12 in r²SCAN+rVV10, roughly, and 0.00, 0.06, 0.11, 0.13 on PET-MAD."}, "top": {"outermost_cations_to_the_electrode's_first_plane_A": 2.84, "that_plane's_buckling_A": 0.53, "outermost_non-metals'_heights_beyond_those_cations_A": {"O": [-0.31, 0.73, 0.85, 0.91]}, "contacts_from_the_film_to_the_electrode": [{"pair": "O–Al", "per_nm2": 6.6, "shortest_and_mean_A": [1.84, 1.92]}, {"pair": "Zr–Al", "per_nm2": 24.1, "shortest_and_mean_A": [2.98, 3.25]}], "Bader_charge_of_the_electrode's_nearer_half_e_per_nm2": 1.43, "outermost_non-metals'_mean_Bader_charges_e": {"O": -1.46}, "search": "PET-MAD relaxed 192 structures, and DFT tried 4. In J/m² over the chosen one they had 0.05, 0.03, 0.00, 0.20 in r²SCAN+rVV10, roughly, and -0.08, -0.05, 0.00, 0.01 on PET-MAD."}}, "r²SCAN+rVV10_structure": {"formula": "O48Zr24Al35", "cell_A": [[-3.504, 6.256, 0.0], [-7.305, 0.0, 0.0], [-2.49, -1.348, 30.346]], "only_these_atoms_are_printed": "those from 0.7 Å inside the outermost cations' planes to 3.7 Å outside", "atoms_x_y_z_A": "Al -6.46 0.21 -3.42; Al -5.31 5.59 -3.39; Al -3.82 1.13 -3.28; Al -5.87 2.90 -3.27; Al -7.94 4.67 -2.97; Al -1.20 1.92 -2.82; Al -3.33 3.84 -2.75; O -7.97 4.60 -1.17; O -1.10 1.69 -1.00; O -3.37 4.19 -0.88; O -5.66 1.20 -0.51; Zr -3.59 6.25 -0.20; O -5.56 5.34 -0.19; Zr -5.21 3.19 0.01; Zr -7.42 6.25 0.01; Zr -8.99 3.29 0.18; O -3.44 2.02 0.52; O -5.10 5.52 14.13; O -8.65 3.56 14.48; Zr -6.74 4.28 14.68; Zr -3.22 4.31 14.71; Zr -1.09 1.33 14.76; Zr -4.93 1.37 15.01; O -6.86 0.08 15.52; O -2.90 1.77 15.64; O -4.94 3.50 15.70; Al -3.89 6.21 17.41; Al -2.61 1.69 17.45; Al -4.71 3.55 17.53; Al -6.75 5.31 17.64; Al -7.32 2.64 17.65; Al -9.37 4.36 17.81; Al -5.20 0.88 17.94"}}, "run_times": ["r²SCAN+rVV10 relaxation of the film's bulk crystal in VASP (12 atoms): 715 s on 32 vCPUs (AMD EPYC).", "r²SCAN+rVV10, PBEsol, LDA, RPBE, TASK band edges of the film's bulk crystal in VASP (12 atoms): 106 s on 32 vCPUs (AMD EPYC).", "HSE06 band edges of the film's bulk crystal in VASP (12 atoms): 2,530 s on 32 vCPUs (AMD EPYC).", "r²SCAN+rVV10 Berry phases and PBEsol optical permittivity of the film's bulk crystal in VASP (12 atoms): 964 s on 32 vCPUs (AMD EPYC).", "r²SCAN+rVV10 relaxation of an electrode's bulk crystal in VASP (4 atoms): 194 s on 16 vCPUs (AMD EPYC).", "search for an interface's structure with the learned potential PET-MAD, 2 runs (71 atoms): 394 to 515 s each on 32 vCPUs (AMD EPYC).", "first relaxation of a capacitor with the learned potential PET-MAD, 8 runs (83 to 107 atoms): 13 to 36 s each on 8 vCPUs (AMD EPYC, Intel Xeon).", "r²SCAN+rVV10 relaxation of a capacitor in VASP, with steps from PET-MAD, 8 runs (83 to 107 atoms): 543 to 1,391 s each on 32 vCPUs (AMD EPYC).", "r²SCAN+rVV10 single point of a capacitor in VASP, with Bader charges by critic2 (107 atoms): 713 s on 32 vCPUs (AMD EPYC).", "PBEsol, LDA, RPBE single points of a capacitor in VASP (107 atoms): 552 s on 32 vCPUs (AMD EPYC).", "PBEsol single point of a capacitor in VASP (107 atoms): 440 s on 32 vCPUs (Intel Xeon).", "r²SCAN+rVV10 single point of a capacitor with spin in VASP (107 atoms): 1,135 s on 32 vCPUs (AMD EPYC).", "TASK single point of a capacitor in VASP (107 atoms): 1,097 s on 32 vCPUs (AMD EPYC).", "r²SCAN+rVV10 band edges and Berry phase of a crystal that repeats the film's middle in VASP (12 atoms): 136 s on 32 vCPUs (AMD EPYC)."]}